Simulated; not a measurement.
{"formula": "CeCuS2", "space_group": "P2_1/c", "property": "relaxed structure and formation energy", "method": {"name": "r²SCAN", "program": "dft", "known_error": "On compounds other than oxides and halides in our tests, it missed measured formation enthalpies by 0.06 eV per atom and volumes by 1.6% on average."}, "notes": ["A learned potential took the relaxation's first steps, and DFT finished it. No distortion of lower symmetry was looked for, except any that an order of spins or orbitals brings, so the crystal may be unstable against one.", "The hull is built from a list of measured and predicted phases of these elements, in the same method. Most of those were relaxed by a learned potential and then loosely by DFT, which in a few left the potential's cell as it was.", "In our tests the cohesive energies of 22 transition metals missed by 0.4 eV per atom on average, and a compound carries its elements' errors in proportion.", "A label such as S1 counts that element's sites, in the structure's order.", "The formation energy is relative to fcc Ce, fcc Cu and orthorhombic S₈.", "A real form can lie above another if it is made at high pressure or temperature. DFT can also misrank two forms, as r²SCAN puts rutile above anatase, and hcp Co above bcc.", "r²SCAN leaves the 4f electron of trivalent Ce at the Fermi level, which can make an insulator a metal. A partly filled 4f shell has several states in r²SCAN, and a calculation can end in one that is up to 0.1 eV per atom above the lowest.", "Beside the open 4f shell of trivalent Ce, Eu or Yb, the gap in r²SCAN usually opens at the 4f levels, and was 4 to 8 times too narrow in our tests on five oxides.", "r²SCAN can choose the wrong magnetic order, or give one to a crystal that really has none.", "The moment on Ce is the spin alone, without the orbital moment, which opposes the spin and is usually larger."], "caution": "Some of these results are doubtful; see the notes after them.", "values": {"formation_energy_eV_per_atom": -1.637, "energy_above_hull_meV_per_atom": 8, "cohesive_energy_eV_per_atom": 5.08, "band_gap_eV": 0.61, "gap_is_direct": false, "least_direct_gap_eV": 0.66, "density_g_per_cm3": 5.5, "volume_Å3_per_atom": 20.2, "magnetic_order": "ferromagnetic", "kind_of_order_is_decided_in_this_method": false, "net_moment_μB_per_formula_unit": 1.0, "dimensions_of_bonding": 3, "is_polar": false, "nearest_neighbours_Å": {"Cu–S": 2.32, "Ce–S": 2.84}, "neighbours": {"Ce": "7 S at 2.84 to 3.08 Å and 4 Cu at 3.32 to 3.52 Å", "Cu": "4 S at 2.32 to 2.53 Å, 1 Cu at 2.58 Å and 4 Ce at 3.32 to 3.52 Å [CuS₄ tetrahedron, angles 101 to 117°]", "S1": "1 Cu at 2.32 Å and 4 Ce (1 at 2.84, 1 at 2.86 and 2 at 2.92 Å)", "S2": "3 Cu (1 at 2.34, 1 at 2.37 and 1 at 2.53 Å) and 3 Ce (2 at 2.90 and 1 at 3.08 Å)"}, "lowest_mixture_of_other_formulas": [{"formula": "CeCu3S3", "space_group": "R-3", "share_of_atoms": 0.583, "formation_energy_eV_per_atom": -1.014, "structure_is_by_analogy": true}, {"formula": "Ce2S3", "space_group": "Pnma", "share_of_atoms": 0.417, "formation_energy_eV_per_atom": -2.422, "structure_is_from": "the Materials Project"}], "energy_above_that_mixture_meV_per_atom": -36}, "measured": ["Measured at an unlisted temperature: a = 6.587 Å, b = 7.267 Å, c = 6.896 Å and β = 98.70° (Zeitschrift für Naturforschung B 60, 917, 2005; COD 7222562). The relaxed volume is 0.9% smaller. In the measured cell, the relaxed fractional coordinates put every atom within 0.12 Å of its measured place.", "Measured: volume 20.40 Å³/atom (diffraction)."], "structure": {"cell": {"a": 6.567, "b": 7.232, "c": 6.875, "beta": 98.09}, "sites": [["Ce", "4e", 0.1907, 0.0533, 0.3038], ["Cu", "4e", 0.4241, 0.66, 0.4493], ["S", "4e", 0.0897, 0.7257, 0.4981], ["S", "4e", 0.4151, 0.1171, 0.7229]], "relaxed_in": "r²SCAN", "before_relaxation": {"source": "a measured one from the Crystallography Open Database", "space_group": "P2_1/c", "cell": {"a": 6.587, "b": 7.267, "c": 6.896, "beta": 98.7}, "sites": [["Ce", "4e", 0.1922, 0.0531, 0.3022], ["Cu", "4e", 0.4129, 0.6553, 0.4354], ["S", "4e", 0.0856, 0.728, 0.5014], ["S", "4e", 0.4113, 0.116, 0.7197]]}}, "notes_on_the_results": {"notes": ["Through its 7 S, Ce shares edges with 7 Ce and 4 Cu, and corners with 4 Ce and 5 Cu. Through its 4 S, Cu shares edges with 4 Ce and 1 Cu, and corners with 5 Ce and 4 Cu (Cu–S–Cu 103 to 152°).", "The crystal lies 8 meV per atom above another structure of this formula, one from Alexandria in space group Pnma. That structure has a formation energy of −1.645 eV per atom and 20.5 Å³ per atom, and is listed with 16 atoms in its primitive cell. On its own mesh of k-points, that structure's gap is 0.4 eV in r²SCAN (a full calculation may find another magnetic order, and a gap that differs by about 1 eV).", "The relaxed crystal is itself among the listed phases, one from the Materials Project, and the Materials Project or the COD lists a sample in its space group.", "The magnetic order is undecided, since the lowest states are too close to rank with confidence.", "The gap depends on the order: in r²SCAN and on the same k-points, another state, with opposed spins and no net moment, has a gap that is 0.11 eV wider.", "The band gap is indirect, from Γ to a point near k = (0.26, 0, −0.49). Both edges of the gap belong to the majority spin. The least direct gap within one spin lies at Γ. Here k is in the reciprocal axes of the conventional cell."]}, "run_times": {"relaxation_and_ground_state": ["r²SCAN single point, 2 runs (16 atoms): 77 s (60 k-points, light settings) and 5.0 min (36 k-points, spin-polarised) on 4 vCPUs.", "r²SCAN single point, 19 runs (spin-polarised): from 92 s to 9.4 min (both of those: 16 atoms, 60 k-points, light settings) on 16 vCPUs (AMD EPYC), summing to 82 min.", "r²SCAN single point (16 atoms, 126 k-points, spin-polarised): 99 s on one H100 GPU.", "r²SCAN relaxation, with its SCF unconverged (16 atoms, 60 k-points, spin-polarised): 16 s on one H100 GPU.", "r²SCAN relaxation (16 atoms, 60 k-points, spin-polarised, 8 steps): 3.2 min on one H100 GPU.", "r²SCAN single point, with its SCF unconverged (16 atoms, 126 k-points, spin-polarised): 19 min on 4 vCPUs (Intel Xeon Platinum 8259CL).", "r²SCAN single point with band energies, 2 runs (16 atoms, 150 k-points, spin-polarised): 8.4 min (bands at 15 k-points) and 9.8 min (bands at 148 k-points) on 16 vCPUs (AMD EPYC).", "Together these used 28 vCPU-hours and 5.1 min of an H100."]}}